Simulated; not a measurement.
{"formula": "Al2Te3", "space_group": "P2_1/c", "property": "band gap", "method": {"name": "HSE06, without phonons or spin–orbit coupling, but for the values that name the coupling", "program": "dft", "known_error": "In our tests on 150 semiconductors to which it gave 1 to 4 eV, HSE06 missed the measured gap by 0.3 eV on average, and was up to about 1 eV too narrow in ionic ones."}, "notes": ["The change that spin–orbit coupling makes to the gap is from HSE06 made self-consistent with it.", "HSE06's band edges weren't searched for again with the coupling, so its gap with that may really be narrower.", "In our tests on 16 gaps under 4 eV, HSE06 with the coupling was 0.2 eV narrower than measured on average, and it can be 1 eV narrower in an ionic crystal.", "Coordinates of k are in the reciprocal axes of the conventional cell."], "caution": "The crystal's structure or ground state is in some doubt; see the notes after the results.", "values": {"band_gap_eV": 2.45, "gap_type": "indirect", "valence_top_at": "Γ", "conduction_bottom_at": "zone-boundary point k = (0.5, 0.5, 0)", "least_direct_gap_eV": 2.54, "least_direct_gap_at": "Γ", "band_gap_with_spin_orbit_eV": 2.29, "least_direct_gap_with_spin_orbit_eV": 2.39}, "measured": ["Measured on Al2Te3 (phase not stated): band gap 2.5 eV.", "Measured on Al2Te3 (hexagonal, P63mc): band gap 2.3 eV.", "Measured on Al2Te3 (phase not stated): band gap 2.4 eV.", "Measured on Al2Te3 (wurtzite, P63mc): optical gap 2.2 eV (300 K)."], "structure": {"cell": {"a": 7.205, "b": 12.895, "c": 14.312, "beta": 89.93}, "sites": [["Al", "4e", 0.0695, 0.0698, 0.316], ["Al", "4e", 0.0811, 0.7487, 0.8108], ["Al", "4e", 0.4206, 0.0907, 0.6959], ["Al", "4e", 0.4299, 0.0926, 0.1762], ["Te", "4e", 0.0737, 0.076, 0.129], ["Te", "4e", 0.0805, 0.7415, 0.1329], ["Te", "4e", 0.0942, 0.0926, 0.6061], ["Te", "4e", 0.4101, 0.7419, 0.8973], ["Te", "4e", 0.4162, 0.0784, 0.874], ["Te", "4e", 0.4257, 0.0854, 0.363]], "relaxed_in": "r²SCAN+rVV10", "starting_structure": "a calculated one from the Materials Project"}, "ground_state": {"method": "r²SCAN+rVV10", "program": "dft", "energy_above_hull_meV_per_atom": 0, "band_gap_eV": 2.09, "band_gap_with_spin_orbit_eV": 1.96, "magnetic_order": "none"}, "notes_on_the_results": {"notes": ["The remaining notes are on the crystal's structure and ground state.", "The ground state's band edges weren't searched for again with spin–orbit coupling, so its gap with that may be too wide."]}, "run_times": {"this_property": ["HSE06 single point with band energies, 2 runs (40 atoms, 4 k-points): 91 s (bands at 8 k-points) and 97 s (bands at 2 k-points) on 32 vCPUs.", "HSE06+SOC single point with band energies (40 atoms, 4 k-points, bands at 2 k-points): 16 min on 32 vCPUs (Intel Xeon).", "Together these used 10 vCPU-hours."]}}